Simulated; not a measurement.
{"formula": "Sc2ZrP2", "space_group": "P4/mbm", "property": "magnetic ground state among collinear orders", "method": {"name": "r²SCAN", "program": "dft", "known_error": "On metals with no moment on V to Ni or in an f shell in our tests, it told rightly whether a magnet has a net moment or is an antiferromagnet in 4 of 7, gave moments to 7 of 18 that have no magnetic order, and made weak magnets' moments several times too large. Its competing phases and elements may have used any of our builds. Put on one zero, their energies agreed within 0.13 meV per atom in nine of ten, but about one magnetic run in fifty ended in another state."}, "notes": ["The moments are spins alone, and a site's is that within a sphere whose radius is about 0.4 of its atom's shortest bond."], "caution": "Some of these results are doubtful; see the notes after them.", "values": {"magnetic_order": "antiferromagnetic", "kind_of_order_is_decided_in_this_method": false, "net_moment_μB_per_formula_unit": 0.0, "site_moments_μB": {"Sc": [0.15, -0.15]}, "list_of_orders": [{"order": "the ground state's order (spins opposed in all of the Sc–Sc pairs at 3.78 Å)", "energy_meV_per_magnetic_atom": -1.9}, {"order": "parallel spins (0.1 μB on Sc)", "energy_meV_per_magnetic_atom": 0}, {"order": "no moments", "energy_meV_per_magnetic_atom": 8.4}]}, "structure": {"cell": {"a": 7.064, "c": 3.642}, "sites": [["Sc", "4g", 0.1553, 0.6553, 0], ["Zr", "2b", 0, 0, 0.5], ["P", "4h", 0.3505, 0.8505, 0.5]], "relaxed_in": "r²SCAN", "starting_structure": "a calculated one from the Alexandria database"}, "ground_state": {"method": "r²SCAN", "program": "dft", "energy_above_hull_meV_per_atom": 81}, "notes_on_the_results": {"notes": ["By their coarse meshes of k-points, the list's energies can be several meV off.", "The magnetic order is undecided, since the lowest states are too close to rank with confidence. One of them has a net moment of 0.7 μB per formula unit, and the values are for another. Spins are parallel out to 3.64 Å, and opposed in all of the Sc–Sc pairs at 3.78 Å and in none at 4.78 Å. The spins form (100) layers 1.3 to 2.2 Å apart, two up and two down. Only some starts reach its moments, and DFT often gives such a metal moments that the real one lacks, so this one's may not be real.", "This is the lowest state found from 12 collinear starts. The list's distances and energies, per Sc, are from rougher runs with fewer k-points, on the structure relaxed from parallel spins. With the full k-points, and relaxed only where that promised a gain, this state lies 1.0 meV per Sc below parallel spins. Relaxing this order promised next to no gain, so its structure is the one to which the parallel start relaxed."]}}